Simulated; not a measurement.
{"formula": "Al", "space_group": "Fm-3m", "property": "Bader charges", "method": {"name": "r²SCAN, with Bader's analysis of the density", "program": "our DFT code", "known_error": "In our tests on over 100 crystals, our DFT code's and VASP's mean charges of an element differed by 0.01 e in the median, and by about 0.3 e at most, in perchlorates, where our DFT code's match a calculation with all the electrons."}, "notes": ["A Bader charge is not an oxidation state: in a salt it's usually smaller, and in an alloy it also counts how the atoms share the space.", "Our own script averages the atoms' charges, and gives any maximum of the density on a bond between two like atoms of a non-metal or metalloid to those atoms.", "Electrons between the atoms, as in an electride, count as an atom's unless the density has a maximum there."], "caution": "The crystal's structure or ground state is in some doubt; see the notes after the results.", "values": {"mean_charges_e": {"Al": 0.0}, "mean_basin_volumes_Å3": {"Al": 15.9}}, "structure": {"cell": {"a": 3.993}, "sites": [["Al", "4a", 0, 0, 0]], "relaxed_in": "r²SCAN", "starting_structure": "a measured one from the Crystallography Open Database"}, "ground_state": {"method": "r²SCAN", "program": "our DFT code", "energy_above_hull_meV_per_atom": 0, "magnetic_order": "none"}, "notes_on_the_results": {"notes": ["The remaining notes are on the crystal's structure and ground state.", "Learned potentials relaxed some other structures of this formula and put them higher, and DFT didn't calculate them, so one may still be lower."]}, "run_times": {"this_property": ["Our DFT code, r²SCAN single point with Bader charges (1 atom, 23×23×23 k-mesh): 3 s on 4 vCPUs (AMD EPYC)."]}}